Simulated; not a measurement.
{"formula": "InSe", "space_group": "R3m", "property": "a dopant's or impurity's charge states, levels and formation energy", "of": {"defect": "Sn on Se's site", "site": ["Se", "3a", 0, 0, 0.4938]}, "series": ["Guests on Se's site in InSe (R3m)", "Sn on Se's site in different crystals"], "results": {"r²SCAN+rVV10": {"method": {"name": "r²SCAN+rVV10 supercell at one k-point, searched from several starting structures in PBEsol, corrected for its size, and set against HSE06's band edges, with the energies of the states that are stable or nearly so from a larger supercell of 128 atoms at four k-points", "program": "VASP 6.6.1 for the supercells and the alignment of the band edges, and our DFT code for the host's permittivities, gap in HSE06 and competing phases, with our own scripts for the search, the relaxations and the size correction", "known_error": "As it's run here, against 16 measured levels of s and p elements on a site (12 in Si or Ge), this method was 0.09 eV off on average, or 7% of the gap (34% at worst), where guessing mid-gap is 31% off. That passed our mark. It gave no value for 2 more. The tests of the method as it's run here weren't blind: the calculation, and our rules for which values count, were refined after results on those cases had been seen, though nothing was fitted to them. Formation energies were checked only for 8 interstitial 3d metals in Si, and were 0.43 eV (16%) from measured ones on average, and mostly too low.", "formation_energies": "They are VASP's, all shifted by under 0.01 eV, which is our DFT code's difference from it on single points at a charge of 0, each with its own elements. That is because VASP's PAW files here are lighter."}, "values": {"host_band_gap_in_HSE06_eV": 1.16, "stable_charges": [2, 0, -1, -2], "further_charges_may_be_stable": true, "transition_levels": [{"charges": "+2/0", "above_valence_band_eV": null, "below_conduction_band_eV": null}, {"charges": "0/-1", "above_valence_band_eV": null, "below_conduction_band_eV": null}, {"charges": "-1/-2", "above_valence_band_eV": 1.13, "below_conduction_band_eV": 0.03}], "formation_energy_with_fermi_level_at_valence_band_top_eV": {"+2": 1.64, "+1": 2.08, "0": null, "-1": 2.48, "-2": 3.61}, "formation_energy_with_fermi_level_in_mid_gap_eV": null, "growth_for_these_energies": {"favours_the_defect": "most", "chemical_potentials_from_elements_at_0_K_eV": {"Sn": -0.15, "Se": -1.31}, "in_equilibrium_with": ["elemental In", "solid In₄SnSe₄ from the Materials Project"]}, "unpaired_electrons": {"+2": 0, "0": 0, "-1": 1, "-2": 0}}, "bader_charges": {"method": "Bader's partition of r²SCAN+rVV10's density in our DFT code, on VASP's structures and spins, in units of e. They are usually much smaller than formal charges.", "by_the_cell's_charge": {"+2": {"guest": 0.95, "atom_that_it_replaces": -0.77, "nearest_neighbours": [{"element": "In", "count": 1, "mean_charge": 0.7, "in_the_perfect_crystal": 0.77}, {"element": "Se", "count": 5, "mean_charge": -0.83, "in_the_perfect_crystal": -0.77}]}, "0": {"guest": 0.04, "atom_that_it_replaces": -0.77, "nearest_neighbours": [{"element": "In", "count": 3, "mean_charge": 0.53, "in_the_perfect_crystal": 0.77}]}, "−1": {"guest": -0.01, "atom_that_it_replaces": -0.77, "nearest_neighbours": [{"element": "In", "count": 3, "mean_charge": 0.48, "in_the_perfect_crystal": 0.77}]}, "−2": {"guest": 0.0, "atom_that_it_replaces": -0.77, "nearest_neighbours": [{"element": "In", "count": 3, "mean_charge": 0.42, "in_the_perfect_crystal": 0.77}, {"element": "Se", "count": 2, "mean_charge": -0.8, "in_the_perfect_crystal": -0.77}]}}}, "second_code": {"method": "Our DFT code repeated the stable states in r²SCAN+rVV10 as single points on VASP's structures and spins, with its own PAW files and its own energies of the elements. It then searched each for a lower electronic state, with the spin free and the atoms held. The structures, the band edges, any change in a larger supercell and any hydrogen-like estimate are taken from the first calculation, so those aren't checked.", "levels_above_valence_band": {"(−1/−2)": {"VASP_eV": 1.13, "dft_eV": 1.14, "difference_as_percent_of_the_gap": 0.6}}, "search_by_charge": {"+2": "It found no state more than 0.05 eV lower.", "0": "It found no state more than 0.05 eV lower.", "−1": "It found no state more than 0.05 eV lower.", "−2": "It found no state more than 0.05 eV lower."}}, "g0w0": {"method": "Our DFT code ran G₀W₀ from r²SCAN, without spin–orbit coupling, on the host's own cell, with a k-mesh of 7×7×3, and on the defect's closed shells, with the supercell's 48 sites and one k-point. A closed shell's quasiparticle gives the level with the atoms held, and our own code corrects that for the cell's size, taking its charge as a point. VASP's energy of the relaxation that follows is added where an electron leaves, and subtracted where one arrives. A level that takes several electrons at once is the mean of its steps. These levels weren't converged in the cell's size or checked against measurements, and a d or f level can depend strongly on the functional from which G₀W₀ starts.", "host's_gap_eV": 1.38, "levels": {"(−1/−2)": {"r²SCAN+rVV10's_level_as_percent_of_HSE06's_gap": 98, "G₀W₀'s_level_above_its_valence_band_eV": 1.31, "as_percent_of_its_gap": 95, "steps": [{"from_charge": -2, "to_charge": -1, "G₀W₀'s_level_with_the_atoms_held_eV": 1.08, "change_in_a_larger_supercell_eV": 0.01}]}}}}, "HSE06": {"method": {"name": "HSE06 supercell at one k-point, with the atoms relaxed from where r²SCAN+rVV10 left them after a search in PBEsol, and corrected for its size, with r²SCAN+rVV10's changes of energy in a larger supercell of 128 atoms at four k-points", "program": "Our DFT code, after the semilocal runs in VASP 6.6.1, with our own scripts for the search, the relaxations and the size correction", "known_error": "As it's run here, against 18 measured levels of s and p elements on a site (13 in Si or Ge), this method was 0.08 eV off on average, or 9% of the gap (36% at worst), and mostly too high, where guessing mid-gap is 32% off. That passed our mark. The tests of the method as it's run here weren't blind: the calculation, and our rules for which values count, were refined after results on those cases had been seen, though nothing was fitted to them."}, "values": {"host_band_gap_eV": 1.15, "stable_charges": [2, 0, -1, -2], "transition_levels": [{"charges": "+2/0", "above_valence_band_eV": 0.15, "below_conduction_band_eV": 1.0}, {"charges": "0/-1", "above_valence_band_eV": 0.75, "below_conduction_band_eV": 0.4}, {"charges": "-1/-2", "above_valence_band_eV": 1.13, "below_conduction_band_eV": 0.02}]}}, "DD-RSH-CAM": {"method": {"name": "DD-RSH-CAM supercell at one k-point, with the atoms relaxed from where r²SCAN+rVV10 left them after a search in PBEsol, and corrected for its size, with r²SCAN+rVV10's changes of energy in a larger supercell of 128 atoms at four k-points", "program": "Our DFT code, after the semilocal runs in VASP 6.6.1, with our own scripts for the search, the relaxations and the size correction", "known_error": "As it's run here, against 16 measured levels of s and p elements on a site (13 in Si or Ge), this method was 0.10 eV off on average, or 10% of the gap (42% at worst), and mostly too high, where guessing mid-gap is 31% off. That passed our mark. It gave no value for 2 more. The tests of the method as it's run here weren't blind: the calculation, and our rules for which values count, were refined after results on those cases had been seen, though nothing was fitted to them."}, "values": {"host_band_gap_eV": 1.45, "stable_charges": [2, 0, -1, -2], "transition_levels": [{"charges": "+2/0", "above_valence_band_eV": 0.32, "below_conduction_band_eV": 1.13}, {"charges": "0/-1", "above_valence_band_eV": 0.87, "below_conduction_band_eV": 0.58}, {"charges": "-1/-2", "above_valence_band_eV": 1.26, "below_conduction_band_eV": 0.19}]}}}, "formation_energy_from_the_elements_in_mid_gap": {"about": "The guest comes from its element at 0 K, and any atom that it replaces returns to its own, so no compound limits their chemical potentials. The Fermi level is in the middle of HSE06's gap, and each method has its own lowest charge there. The elements have r²SCAN's structures and magnetic orders in each method, but for weak moments and moves worth under 0.05 eV, and any change that r²SCAN found in a larger supercell is added in each. Unless it's noted otherwise, the r²SCAN and rev-vdW-DF2 values are VASP's, shifted by our DFT code's difference from it on single points in r²SCAN. The HSE06 value comes from the same code and supercells as its levels, with no dispersion forces. The rev-vdW-DF2 value comes from single points in VASP on r²SCAN's structures and spins, at each charge within 0.5 eV of the lowest in r²SCAN. HSE06's and rev-vdW-DF2's formation energies haven't been checked against measurements.", "r²SCAN+rVV10": {"no_value": "It isn't settled in this method."}, "HSE06": {"program": "our DFT code", "charge": 0, "energy_eV": 3.04, "by_charge_with_fermi_level_at_valence_band_top_eV": {"+2": 2.74, "0": 3.04, "−1": 3.78, "−2": 4.91}}, "rev-vdW-DF2": {"no_value": "It isn't settled in this method."}}, "explaining_quantities": {"about": "These are for the first supercell, and the charges that came out stable, except those whose energy is only an estimate. Each functional relaxes from the last one's structure, and stops once it's predicted to gain under 8 meV more (16 in r²SCAN, after its first step), so distances may be a few hundredths of an Å off its own minimum, or still the last one's. One k-point can split bonds that should be equal, by as much as 6% for a soft centre in a narrow gap, and so a splitting of that size doesn't show a real distortion. A guest's move off its site may be false too. Orbitals are Kohn–Sham ones at the supercell's one k-point, which misses the band edges, and count from that functional's own valence-band top with no correction for the cell's charge, so they aren't transition levels. The nearest atoms needn't all be bonded.", "host_band_edges_on_r²SCAN+rVV10's_structure_with_the_mean_potentials_aligned": {"r²SCAN+rVV10": {"valence_band_top_eV": 0.0, "conduction_band_bottom_eV": 0.79}, "HSE06": {"valence_band_top_eV": -0.2, "conduction_band_bottom_eV": 0.96}}, "host_static_permittivity_in_r²SCAN_principal_values": [7.6, 10.7, 10.7], "r²SCAN+rVV10": {"moments_and_shares": "within VASP's atomic spheres", "nearest_atoms_of_the_replaced_atom_Å": {"In": [2.65, 2.65, 2.65]}, "by_charge": {"+2": {"nearest_atoms_Å": {"Se": [2.83, 2.84, 2.92, 2.92, 2.98], "In": [3.42]}, "guest_off_its_site_Å": 2.62, "largest_move_of_a_host_atom_Å": 0.48, "the_cell's_moment_μB": 0, "highest_filled_orbital": {"eV": -0.1, "percent_on_the_guest": 3}, "lowest_empty_orbital": {"eV": 0.92, "percent_on_the_guest": 8}}, "0": {"is_settled": false, "nearest_atoms_Å": {"In": [2.74, 2.75, 2.76]}, "guest_off_its_site_Å": 0.24, "largest_move_of_a_host_atom_Å": 0.24, "the_cell's_moment_μB": 0, "highest_filled_orbital": {"percent_on_the_guest": 30}, "lowest_empty_orbital": {"eV": 0.51, "percent_on_the_guest": 29}}, "-1": {"nearest_atoms_Å": {"In": [2.76, 2.77, 2.77]}, "guest_off_its_site_Å": 0.47, "the_cell's_moment_μB": 1, "moment_on_the_guest_μB": 0.2, "highest_filled_orbital": {"eV": 0.26, "percent_on_the_guest": 21}, "lowest_empty_orbital": {"eV": 0.66, "percent_on_the_guest": 27}}, "-2": {"nearest_atoms_Å": {"In": [2.78, 2.78, 2.79], "Se": [3.39, 3.39, 3.4]}, "guest_off_its_site_Å": 0.66, "largest_move_of_a_host_atom_Å": 0.27, "the_cell's_moment_μB": 0, "highest_filled_orbital": {"eV": 0.34, "percent_on_the_guest": 20}, "lowest_empty_orbital": {"eV": 1.76, "percent_on_the_guest": 2}}}}, "HSE06": {"moments_and_shares": "Hirshfeld's and Voronoi's, in our DFT code", "nearest_atoms_of_the_replaced_atom_Å": {"In": [2.64, 2.64, 2.64]}, "by_charge": {"+2": {"nearest_atoms_Å": {"Se": [2.82, 2.83, 2.92, 2.94, 2.99], "In": [3.42]}, "guest_off_its_site_Å": 2.63, "the_cell's_moment_μB": 0, "highest_filled_orbital": {"eV": -0.07, "percent_on_the_guest": 3}, "lowest_empty_orbital": {"eV": 1.3, "percent_on_the_guest": 8}}, "0": {"nearest_atoms_Å": {"In": [2.73, 2.74, 2.75]}, "guest_off_its_site_Å": 0.08, "largest_move_of_a_host_atom_Å": 0.28, "the_cell's_moment_μB": 0, "highest_filled_orbital": {"eV": -0.25, "percent_on_the_guest": 28}, "lowest_empty_orbital": {"eV": 0.92, "percent_on_the_guest": 33}}, "-1": {"nearest_atoms_Å": {"In": [2.75, 2.75, 2.75]}, "guest_off_its_site_Å": 0.42, "the_cell's_moment_μB": 1, "moment_on_the_guest_μB": 0.35, "highest_filled_orbital": {"eV": 0.34, "percent_on_the_guest": 22}, "lowest_empty_orbital": {"eV": 1.03, "percent_on_the_guest": 27}}, "-2": {"nearest_atoms_Å": {"In": [2.77, 2.78, 2.78], "Se": [3.41, 3.41, 3.42]}, "guest_off_its_site_Å": 0.66, "largest_move_of_a_host_atom_Å": 0.26, "the_cell's_moment_μB": 0, "highest_filled_orbital": {"eV": 0.4, "percent_on_the_guest": 20}, "lowest_empty_orbital": {"eV": 2.16, "percent_on_the_guest": 2}}}}, "DD-RSH-CAM": {"moments_and_shares": "Hirshfeld's and Voronoi's, in our DFT code", "nearest_atoms_of_the_replaced_atom_Å": {"In": [2.64, 2.64, 2.64]}, "by_charge": {"+2": {"nearest_atoms_Å": {"Se": [2.82, 2.83, 2.91, 2.93, 2.97], "In": [3.42]}, "guest_off_its_site_Å": 2.63, "largest_move_of_a_host_atom_Å": 0.48, "the_cell's_moment_μB": 0, "highest_filled_orbital": {"eV": -0.09, "percent_on_the_guest": 3}, "lowest_empty_orbital": {"eV": 1.56, "percent_on_the_guest": 9}}, "0": {"nearest_atoms_Å": {"In": [2.75, 2.75, 2.76]}, "largest_move_of_a_host_atom_Å": 0.26, "the_cell's_moment_μB": 0, "highest_filled_orbital": {"eV": -0.22, "percent_on_the_guest": 29}, "lowest_empty_orbital": {"eV": 1.12, "percent_on_the_guest": 31}}, "-1": {"nearest_atoms_Å": {"In": [2.76, 2.77, 2.77]}, "guest_off_its_site_Å": 0.43, "the_cell's_moment_μB": 1, "moment_on_the_guest_μB": 0.35, "highest_filled_orbital": {"eV": 0.34, "percent_on_the_guest": 23}, "lowest_empty_orbital": {"eV": 1.28, "percent_on_the_guest": 27}}, "-2": {"nearest_atoms_Å": {"In": [2.78, 2.79, 2.8], "Se": [3.4, 3.4, 3.41]}, "guest_off_its_site_Å": 0.66, "largest_move_of_a_host_atom_Å": 0.25, "the_cell's_moment_μB": 0, "highest_filled_orbital": {"eV": 0.4, "percent_on_the_guest": 20}, "lowest_empty_orbital": {"eV": 2.38, "percent_on_the_guest": 1}}}}}, "structure": {"host": {"relaxed_in": "r²SCAN+rVV10", "relaxed_by": "our DFT code", "cell": {"a": 4.019, "c": 25.252}, "sites": [["In", "3a", 0, 0, 0], ["In", "3a", 0, 0, 0.1103], ["Se", "3a", 0, 0, 0.2832], ["Se", "3a", 0, 0, 0.4938]], "starting_structure": "a calculated one from the Materials Project"}, "defect_in_r²SCAN+rVV10": {"supercell_vectors_Å": [[-8.038, 2.32, -8.417], [-2.01, -8.122, -8.417], [-10.048, 1.16, 8.417]], "the_16_nearest_atoms_from_the_guest_by_charge_Å": {"+2": [["Se", -1.97, 1.08, -1.73], ["Se", 0.04, -2.31, -1.64], ["Se", -0.04, 2.14, 1.98], ["Se", -1.93, -1.2, 1.83], ["Se", 1.9, -1.29, 1.9], ["In", -0.02, -0.16, 3.41], ["In", 0.31, 2.09, -2.87], ["In", 2.03, -0.88, -2.86], ["In", -2.14, -1.35, -2.87], ["Se", -0.03, 4.36, -1.47], ["Se", 3.83, -2.36, -1.51], ["Se", 3.96, 2.23, 1.64], ["Se", -4.03, -2.41, -1.37], ["Se", -4.06, 2.19, 1.65], ["In", 4.02, -0.05, 2.95], ["In", 2.06, 3.43, 2.99]], "0, not settled": [["In", -0.01, -2.39, -1.34], ["In", -2.07, 1.21, -1.36], ["In", 2.1, 1.23, -1.29], ["Se", -1.95, 1.13, 2.75], ["Se", 0.01, -2.25, 2.76], ["Se", 2.02, 1.16, 2.77], ["Se", 2.09, -3.56, -0.23], ["Se", -2.04, 3.59, -0.22], ["Se", -4.15, -0.01, -0.23], ["Se", -2.08, -3.63, -0.24], ["Se", 4.2, 0.01, -0.23], ["Se", 2.11, 3.65, -0.24], ["In", 0.02, 2.32, 4.07], ["In", 2.03, -1.15, 4.07], ["In", -2.01, -1.16, 4.09], ["In", 2.04, 1.19, -4.13]], "-1": [["In", -0.01, -2.27, -1.57], ["In", 1.97, 1.2, -1.53], ["In", -1.96, 1.15, -1.58], ["Se", -2.0, 1.16, 2.57], ["Se", -0.01, -2.31, 2.59], ["Se", 2.02, 1.17, 2.58], ["Se", 2.07, -3.53, -0.44], ["Se", -2.05, 3.58, -0.46], ["Se", -4.13, 0.0, -0.47], ["Se", 4.14, 0.03, -0.45], ["Se", -2.08, -3.58, -0.49], ["Se", 2.06, 3.63, -0.43], ["In", 2.02, -1.16, 3.85], ["In", 0.0, 2.34, 3.85], ["In", -2.02, -1.15, 3.87], ["In", 4.0, -2.28, -1.71]], "-2": [["In", 0.04, -2.11, -1.81], ["In", 1.83, 1.11, -1.78], ["In", -1.81, 1.09, -1.82], ["Se", -2.03, 1.2, 2.43], ["Se", 2.07, 1.19, 2.41], ["Se", 0.0, -2.35, 2.45], ["Se", 2.08, -3.5, -0.64], ["Se", -4.06, 0.02, -0.71], ["Se", -2.01, -3.53, -0.73], ["Se", 4.09, 0.04, -0.67], ["Se", -2.02, 3.55, -0.71], ["Se", 2.05, 3.58, -0.63], ["In", 0.02, 2.35, 3.65], ["In", -2.0, -1.13, 3.69], ["In", 2.05, -1.15, 3.66], ["In", -3.98, -2.29, -1.96]]}}}, "notes": {"on all the methods": ["Charges from +2 to −2 were calculated, in a supercell of 48 atoms whose images lie 11.9 Å apart. There, at one mean-value k-point, away from Γ, VASP relaxed 99 defect structures with PBEsol, and then, with r²SCAN+rVV10, the best at each charge that the defect held. A relaxation stops, often at its first step in the second functional, once it is predicted to gain under 4 meV more in the first or 8 meV in the second (16 after its first step), and that gain is counted. One that runs out of steps may have up to 50 meV left. The size correction (after Kumagai and Oba) uses a static permittivity of 7.6 to 10.7 by axis. Of the structures in PBEsol, 52 began from random distortions on the reported site, at charges of +2, +1, 0, −1 and −2, and twelve of these came to no usable end. Where PBEsol left other forms near the best there, the lowest few were relaxed in r²SCAN+rVV10 too. Last, five in PBEsol began from the best structure of a nearby charge. That stage found no clearly lower state that is counted. Each of two sites of Se had its own search through the charges. The numbers here are for the site Se2, on which the defect costs least in r²SCAN+rVV10, to within 0.05 eV, at a charge of 0.", "The levels on the other site are only for information, and are from r²SCAN+rVV10's energies in the first supercell, counted from HSE06's valence-band top. On Se1 it costs 0.04 eV less in mid-gap, and has (0/−1) at 0.75 eV, though not all of that is settled.", "At a charge of +2 it has moved so far that it is really an interstitial beside a vacancy.", "Only the nearest neighbours are listed, so longer bonds may be left out.", "An element's sites are numbered in the order in which the structure lists them.", "Every value leaves out spin–orbit coupling, which in r²SCAN+rVV10 narrows the host's gap by 0.02 eV (3%).", "The host was relaxed with its symmetry kept. On a coarser k-mesh that both codes took, VASP's gap with the supercell's PAW files differs from our DFT code's in HSE06 by −0.017 eV (−1.5%), and in DD-RSH-CAM by −0.008 eV (−0.5%).", "DD-RSH-CAM's share of exact exchange comes from the electronic permittivity in r²SCAN, and wasn't made self-consistent. Fitted to the screening in the random-phase approximation on r²SCAN's bands, its inverse range is 1.18 Å⁻¹.", "The search can still miss a lower structure. In 91 settled defects of a random sample, twelve further random starting structures at each charge that they held lowered the least energy at some Fermi level by over 0.1 eV in 11, in r²SCAN's first supercell. The median of those falls was 0.4 eV (17% of the gap), and the largest 1.9 eV. Counting unstable charges too, 27 of 424 states fell by over 0.1 eV. This record's values include no such further random structures.", "To scale any error here, 0.1 eV is 8.7% of this crystal's gap in HSE06. The tests and other runs of ours that the methods' notes cite mostly used earlier builds of the programs."], "on r²SCAN+rVV10": ["Aligned by the mean electrostatic potential, HSE06's valence-band top lies 0.20 eV below r²SCAN+rVV10's, and its conduction-band bottom 0.17 eV above r²SCAN+rVV10's, whose gap is 0.79 eV with the supercell's settings. Unless it is said below, a deep level stays put while those edges move, so its depth changes by that edge's shift.", "With r²SCAN+rVV10, VASP also relaxed the states that are stable or nearly so in a larger supercell, of 128 atoms whose images lie 16.1 Å apart, and corrected them likewise. That changed their energies by +0.13 eV at +2, +0.15 eV at +1, +0.06 eV at 0, +0.05 eV at −1 and +0.07 eV at −2. In that cell they and the perfect crystal were last relaxed with four k-points in place of one, which by itself changed their energies by up to 0.04 eV. The results include those changes, while the structures and the relaxation that follows a capture are the first cell's. Any other charge takes the change of the nearest one that was repeated. Counting from the valence-band top, the first cell alone gave (+2/0) at 0.10 eV; (0/−1) at 0.72 eV; (−1/−2) at 1.11 eV. Not all of that is settled.", "It isn't clear whether one of its orbitals shifts with a band edge from r²SCAN to HSE06, which leaves its acceptor level (between 0.32 and 0.71 eV above the valence-band top) unsettled.", "At a charge of −2, it has 3 In at 2.79 Å and 2 Se at 3.39 Å, where Se had 3 In at 2.64 Å, and lies 0.7 Å off the site. At a charge of −1, with one unpaired electron and 34% of the atoms' spin on one Sn, it has 3 In at 2.77 Å, where Se had 3 In at 2.64 Å, and lies 0.5 Å off the site. At a charge of 0, it has 3 In at 2.75 Å, where Se had 3 In at 2.64 Å. At a charge of +2, it has 5 Se at 2.83 to 2.98 Å and 1 In at 3.42 Å, where Se had 3 In at 2.64 Å (of which 3 In are now 3.56 to 5.11 Å away), and lies 2.6 Å off the site.", "At a charge of −1 the defect can capture a hole from the valence-band top, which frees 0.71 eV. Its luminescence isn't settled, since its level (0/−1) turns on whether one of its orbitals moves with a band edge, which is in doubt, so these numbers are only for information. The atoms then move, by 3.9 amu^½ Å in mass-weighted distance, and give 0.16 eV to phonons, so the emission peaks at 0.56 eV. Of that relaxation, 0.04 eV is the correction for the cell's size, mostly for the ions' polarisation beyond it. The motion and its forces are only those within the cell. By the forces that set off that motion, the phonons' mean energy is 12 meV, and so the Huang–Rhys factor is 13. That makes the band 0.10 eV wide at half its height in the cold, and 0.21 eV at 300 K. The two states' parabolas cross 0.49 eV up, which is the classical barrier to capture without light. Any error in HSE06's gap passes into these energies.", "That near the conduction-band bottom, and at so high a charge, (−1/−2) may not lie in the gap at all, given the error of the correction for the cell's size.", "These numbers aren't settled, and are only for information. With the Fermi level at the valence-band top, the formation energy came out at 1.77 eV at a charge of 0. Counted from the valence-band top, the runs put the level (+2/0) at 0.07 eV and the level (0/−1) at 0.71 eV. In mid-gap the formation energy came out at 1.77 eV.", "The level (−1/−2) lies inside r²SCAN's own conduction band, and would leave the gap if it moved with that edge to HSE06's.", "The chemical potentials rest on energies at 0 K in r²SCAN+rVV10, by our DFT code, of the elements, the host and any competing phases, each relaxed within its symmetry and searched for lower magnetic states in small cells. Those phases were picked from lists of known and predicted crystals by earlier calculations and learned potentials' estimates, so one may have been missed. Unmeasured cells that seem to be only the host with a little of the guest weren't counted."], "on HSE06": ["Our DFT code then relaxed the perfect cell and six of the defect's structures in HSE06, on the same lattice but without dispersion forces. The perfect cell's atoms moved by up to 0.02 Å, which gained 0.04 eV, and the defect's structures were given the same moves beforehand. The valence-band top and the gap of 1.15 eV are HSE06's by our DFT code for the crystal's own cell, whose atoms were relaxed likewise, but on a k-mesh and with its symmetry kept. That narrowed the gap by 0.01 eV.", "At each structure's end our DFT code searched for a lower electronic state, with the net spin free. The atoms were held in that search, so it can miss a state that is lower only once they have moved. For the states that count it found none more than 0.03 eV lower.", "With r²SCAN+rVV10, VASP also relaxed the states that are stable or nearly so in a larger supercell, of 128 atoms whose images lie 16.1 Å apart, and corrected them likewise. That changed their energies by +0.13 eV at +2, +0.15 eV at +1, +0.06 eV at 0, +0.05 eV at −1 and +0.07 eV at −2. In that cell they and the perfect crystal were last relaxed with four k-points in place of one, which by itself changed their energies by up to 0.04 eV. HSE06 wasn't run in that cell, and its energies at those charges are given the same changes. Any other charge takes the change of the nearest one that was repeated.", "As the Fermi level rises through the gap, the defect's charge goes from +2 to 0, then −1, then −2. (+2/0) lies 0.15 eV above the valence-band top and 1.00 eV below the conduction-band bottom. It takes more than one electron at once (negative U), and there the charge +1 lies 0.38 eV higher. (0/−1) lies 0.75 eV above the valence-band top and 0.40 eV below the conduction-band bottom. (−1/−2) lies 1.13 eV above the valence-band top and 0.02 eV below the conduction-band bottom.", "Counting from the valence-band top, the study from r²SCAN+rVV10's energies, in HSE06's gap of 1.16 eV on r²SCAN's structure, has (+2/0) at 0.07 eV; (0/−1) at 0.71 eV; (−1/−2) at 1.13 eV. Not all of that study's levels are settled.", "At a charge of −2, it has 3 In at 2.78 Å, where Se had 3 In at 2.63 Å, and lies 0.7 Å off the site. At a charge of −1, with one unpaired electron and 35% of the atoms' spin on one Sn, it has 3 In at 2.75 Å, where Se had 3 In at 2.63 Å, and lies 0.4 Å off the site. At a charge of 0, it has 3 In at 2.74 Å, where Se had 3 In at 2.63 Å. At a charge of +2, it has 5 Se at 2.82 to 2.99 Å and 1 In at 3.42 Å, where Se had 3 In at 2.63 Å (of which 3 In are now 3.56 to 5.13 Å away), and lies 2.6 Å off the site.", "The defect's own relaxation in HSE06 gained 0.01 eV at +2, 0.01 eV at +1, 0.03 eV at 0, 0.01 eV at −1 and 0.00 eV at −2.", "The following capture's numbers are only for information, and aren't settled, since one of its two states isn't counted as stable. At a charge of +2 the defect can capture an electron from the conduction-band bottom, which frees 0.62 eV. The atoms then move, by 6.6 amu^½ Å in mass-weighted distance, and give 0.33 eV to phonons, so the emission peaks at 0.30 eV. Of that relaxation, 0.05 eV is the correction for the cell's size, mostly for the ions' polarisation beyond it. The motion and its forces are only those within the cell. By the forces that set off that motion, the phonons' mean energy is 13 meV, and so the Huang–Rhys factor is 26. That makes the band 0.15 eV wide at half its height in the cold, and 0.31 eV at 300 K. The two states' parabolas cross 0.07 eV up, which is the classical barrier to capture without light. Any error in HSE06's gap passes into these energies. This capture is at the level (+2/+1), 0.52 eV above the valence-band top and 0.62 eV below the conduction-band bottom. That isn't among the levels above, since the state at a charge of +1 misses being stable by 0.38 eV where it comes nearest. In that state, with one unpaired electron and 41% of the atoms' spin on two In and one Sn, it has 5 Se at 2.82 to 3.10 Å and 1 In at 3.27 Å, where Se had 3 In at 2.63 Å (of which 2 In are now 3.46 to 4.99 Å away), and lies 2.5 Å off the site.", "That near the valence-band top, and at so high a charge, (+2/0) may not lie in the gap at all, given the error of the correction for the cell's size. That near the conduction-band bottom, and at so high a charge, (−1/−2) may not lie in the gap at all, given the error of the correction for the cell's size."], "on DD-RSH-CAM": ["Our DFT code then relaxed the perfect cell and six of the defect's structures in DD-RSH-CAM, on the same lattice but without dispersion forces. The perfect cell's atoms moved by up to 0.01 Å, which gained 0.04 eV, and the defect's structures were given the same moves beforehand. The valence-band top and the gap of 1.45 eV are DD-RSH-CAM's by our DFT code for the crystal's own cell, whose atoms were relaxed likewise, but on a k-mesh and with its symmetry kept. That narrowed the gap by 0.03 eV. DD-RSH-CAM's share of exact exchange falls from 100% at short range to 14% at long range, which is the inverse of the crystal's electronic permittivity, and is half way between at 0.4 Å.", "At each structure's end our DFT code searched for a lower electronic state, with the net spin free. The atoms were held in that search, so it can miss a state that is lower only once they have moved. For the states that count it found none more than 0.03 eV lower.", "With r²SCAN+rVV10, VASP also relaxed the states that are stable or nearly so in a larger supercell, of 128 atoms whose images lie 16.1 Å apart, and corrected them likewise. That changed their energies by +0.13 eV at +2, +0.15 eV at +1, +0.06 eV at 0, +0.05 eV at −1 and +0.07 eV at −2. In that cell they and the perfect crystal were last relaxed with four k-points in place of one, which by itself changed their energies by up to 0.04 eV. DD-RSH-CAM wasn't run in that cell, and its energies at those charges are given the same changes. Any other charge takes the change of the nearest one that was repeated.", "As the Fermi level rises through the gap, the defect's charge goes from +2 to 0, then −1, then −2. (+2/0) lies 0.32 eV above the valence-band top and 1.13 eV below the conduction-band bottom. It takes more than one electron at once (negative U), and there the charge +1 lies 0.35 eV higher. (0/−1) lies 0.87 eV above the valence-band top and 0.58 eV below the conduction-band bottom. (−1/−2) lies 1.26 eV above the valence-band top and 0.19 eV below the conduction-band bottom.", "Counting from the valence-band top, the study from r²SCAN+rVV10's energies, in HSE06's gap of 1.2 eV, has (+2/0) at 0.07 eV; (0/−1) at 0.71 eV; (−1/−2) at 1.13 eV. That puts (+2/0) 1.09 eV, (0/−1) 0.44 eV and (−1/−2) 0.03 eV below HSE06's conduction-band bottom. Not all of that study's levels are settled.", "At a charge of −2, it has 3 In at 2.79 Å, where Se had 3 In at 2.63 Å, and lies 0.7 Å off the site. At a charge of −1, with one unpaired electron and 34% of the atoms' spin on one Sn, it has 3 In at 2.76 Å, where Se had 3 In at 2.63 Å, and lies 0.4 Å off the site. At a charge of 0, it has 3 In at 2.75 Å, where Se had 3 In at 2.63 Å. At a charge of +2, it has 5 Se at 2.82 to 2.97 Å and 1 In at 3.42 Å, where Se had 3 In at 2.63 Å (of which 3 In are now 3.56 to 5.12 Å away), and lies 2.6 Å off the site.", "The defect's own relaxation in DD-RSH-CAM gained 0.01 eV at +2, 0.01 eV at +1, 0.03 eV at 0, 0.01 eV at −1 and 0.01 eV at −2.", "The following capture's numbers are only for information, and aren't settled, since one of its two states isn't counted as stable. At a charge of +2 the defect can capture an electron from the conduction-band bottom, which frees 0.78 eV. The atoms then move, by 6.6 amu^½ Å in mass-weighted distance, and give 0.31 eV to phonons, so the emission peaks at 0.46 eV. Of that relaxation, 0.05 eV is the correction for the cell's size, mostly for the ions' polarisation beyond it. The motion and its forces are only those within the cell. By the forces that set off that motion, the phonons' mean energy is 13 meV, and so the Huang–Rhys factor is 24. That makes the band 0.15 eV wide at half its height in the cold, and 0.30 eV at 300 K. The two states' parabolas cross 0.17 eV up, which is the classical barrier to capture without light. Any error in DD-RSH-CAM's gap passes into these energies. This capture is at the level (+2/+1), 0.67 eV above the valence-band top and 0.78 eV below the conduction-band bottom. That isn't among the levels above, since the state at a charge of +1 misses being stable by 0.35 eV where it comes nearest. In that state, with one unpaired electron and 54% of the atoms' spin on four In and one Sn, it has 5 Se at 2.82 to 3.08 Å and 1 In at 3.27 Å, where Se had 3 In at 2.63 Å (of which 2 In are now 3.46 to 4.99 Å away), and lies 2.5 Å off the site.", "That near the conduction-band bottom, and at so high a charge, (−1/−2) may not lie in the gap at all, given the error of the correction for the cell's size."]}, "run_times": ["HSE06 single point, with a search for lower states, in our DFT code, 2 runs (48 atoms): 154 to 166 s each on 8 vCPUs (AMD EPYC).", "HSE06 relaxation, with a search for lower states, in our DFT code, 7 runs (48 atoms): 122 to 2,029 s each on 8 vCPUs (AMD EPYC, Intel Xeon).", "HSE06 band edges of the host in our DFT code (4 atoms): 7 s on 16 vCPUs (AMD EPYC).", "HSE06 relaxation of the host's own cell in our DFT code (4 atoms): 19 s on 8 vCPUs (Intel Xeon).", "HSE06 band edges of the host in our DFT code (4 atoms): 14 s on 8 vCPUs (Intel Xeon).", "DD-RSH-CAM single point, with a search for lower states, in our DFT code, 2 runs (48 atoms): 212 to 295 s each on 8 vCPUs (AMD EPYC).", "DD-RSH-CAM relaxation, with a search for lower states, in our DFT code, 7 runs (48 atoms): 170 to 2,260 s each on 8 vCPUs (AMD EPYC, Intel Xeon).", "DD-RSH-CAM band edges of the host in our DFT code (4 atoms): 10 s on 16 vCPUs (AMD EPYC).", "DD-RSH-CAM relaxation of the host's own cell in our DFT code (4 atoms): 23 s on 8 vCPUs (Intel Xeon).", "DD-RSH-CAM band edges of the host in our DFT code (4 atoms): 13 s on 8 vCPUs (AMD EPYC).", "HSE06 single point of a reference in our DFT code, 2 runs (2 to 3 atoms): 12 to 17 s each on 8 vCPUs (AMD EPYC).", "r²SCAN+rVV10 single point, with a search for lower states, in our DFT code, 5 runs (48 atoms): 53 to 253 s each on 8 vCPUs (AMD EPYC, Intel Xeon).", "r²SCAN+rVV10 single point of a reference in our DFT code, 2 runs (2 to 3 atoms): 3 to 5 s each on 8 vCPUs (AMD EPYC, Intel Xeon).", "G₀W₀ of the host in our DFT code (4 atoms): 77 s on 16 vCPUs (Intel Xeon).", "G₀W₀ of a doped supercell in our DFT code (48 atoms): 79 s on 16 vCPUs (Intel Xeon)."]}